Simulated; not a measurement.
{"formula": "MgAu6Ge", "space_group": "I4/mmm", "property": "plasma frequency and Fermi velocity", "method": {"name": "r²SCAN", "program": "The DFT code and BoltzTraP2 26.3.1", "known_error": "In our tests on 28 metals, its plasma frequencies missed the measured ones by 13% in the median and were mostly too high, most of all in the magnets Fe and FeSn, at 1.7 and 2.6 times the measured."}, "notes": ["BoltzTraP2 interpolated the bands from 613 irreducible k-points. The sums over the Fermi surface are at 300 K, without spin–orbit coupling. The plasma frequency is Drude's, unscreened. All electrons are taken to have one mean free path λ, which isn't calculated. Correlations that make electrons heavier are left out."], "structure": {"cell": {"a": 4.983, "c": 11.474}, "sites": [["Mg", "2a", 0, 0, 0], ["Au", "4e", 0, 0, 0.2464], ["Au", "8g", 0, 0.5, 0.123], ["Ge", "2b", 0, 0, 0.5]], "relaxed_in": "r²SCAN", "starting_structure": "a calculated one from the Alexandria database"}, "values": {"plasma_frequency_eV": 6.32, "rms_fermi_velocity_1e5_m_per_s": 9.43, "resistivity_times_mean_free_path_1e-16_ohm_m2": 12.2, "lowest_plasma_frequency_eV": 5.6, "highest_plasma_frequency_eV": 6.65, "resistivity_times_mean_free_path_along_best_axis_1e-16_ohm_m2": 11.5, "resistivity_times_mean_free_path_along_worst_axis_1e-16_ohm_m2": 13.9}, "ground_state": {"method": "r²SCAN", "program": "dft", "energy_above_hull_meV_per_atom": 92, "magnetic_order": "none"}, "notes_on_the_results": {"notes": ["The plasma frequency is 6.65 eV in the ab plane and 5.60 along c, with a root mean square of 6.32. On their own k-mesh, these sums have 0.31 states per eV and atom at the Fermi level.", "The resistivity times λ is 11.5 × 10⁻¹⁶ Ω m² in the ab plane and 13.9 along c, with a harmonic mean of 12.2.", "The remaining notes are on the crystal's structure and ground state.", "The crystal's relaxation began in space group Fmmm with 8 atoms in the primitive cell, and ended within 0.03 Å of the higher symmetry of space group I4/mmm."]}, "run_times": {"this_property": ["r²SCAN single point with band energies (8 atoms, 360 k-points, bands at 102 k-points): 25 s on 4 vCPUs (AMD EPYC).", "r²SCAN single point with band energies, 4 runs (8 atoms, 360 k-points): from 13 s (bands at 251 k-points) to 24 s (bands at 613 k-points) on 16 vCPUs (AMD EPYC), summing to 72 s.", "BoltzTraP2, band interpolation and Boltzmann transport, 3 runs (8 atoms, 4 bands): from 9 s (102 irreducible k-points) to 10 s (613 irreducible k-points) on 4 vCPUs (AMD EPYC), summing to 28 s.", "Together these used 23 vCPU-minutes."]}}